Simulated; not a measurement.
{"formula": "VFeCo2", "space_group": "R-3m", "property": "magnetic ground state among collinear orders", "method": {"name": "r²SCAN", "program": "dft", "known_error": "On metals of V to Ni other than oxides and halides in our tests, it told rightly whether a magnet has a net moment or is an antiferromagnet in 82 of 96, made strong magnets' net moments 14% too large on average, and gave moments to 13 of 22 that have no magnetic order. Its competing phases and elements may have used any of our builds. Put on one zero, their energies agreed within 0.13 meV per atom in nine of ten, but about one magnetic run in fifty ended in another state."}, "notes": ["The moments are spins alone, and a site's is that within a sphere whose radius is about 0.4 of its atom's shortest bond.", "A label such as V1 counts that element's sites, in the structure's order.", "Moments that are too large can reverse the polarisation's sign, as they do in iron.", "r²SCAN puts the magnetic metals Cr, Fe and Co too low in energy beside many of their compounds, so one that has been made can seem unstable, most of all where that element is among its competing phases.", "In our tests r²SCAN made most magnetic metals' net moments too large, a few by over half. A weak moment can be several times too large, and even a large one may not be real."], "caution": "Some of these results are doubtful; see the notes after them.", "values": {"magnetic_order": "ferrimagnetic", "kind_of_order_is_decided_in_this_method": true, "net_moment_μB_per_formula_unit": 3.14, "magnetisation_T": 0.81, "site_moments_μB": {"V1": -1.55, "V2": -1.29, "Fe": 2.49, "Co": 1.28}, "spin_polarisation_at_fermi_level_percent": -69, "list_of_orders": [{"order": "the ground state's order (spins opposed in all of the Co–V2 pairs at 2.44 Å, all of the Fe–V1 pairs at 2.51 Å and none of the Co–Fe pairs at 2.52 Å)", "energy_meV_per_magnetic_atom": 0}, {"order": "spins opposed in none of the Co–V2 pairs at 2.44 Å, all of the Fe–V1 pairs at 2.51 Å and none of the Co–Fe pairs at 2.52 Å (0.6 to 1.5 μB on V)", "energy_meV_per_magnetic_atom": 43}, {"order": "spins opposed in all of the Co–V2 pairs at 2.44 Å, 2/3 of the Fe–V1 pairs at 2.51 Å and 1/3 of the Co–Fe pairs at 2.52 Å (1.1 μB on V)", "energy_meV_per_magnetic_atom": 62}]}, "structure": {"cell": {"a": 5.016, "c": 18.681}, "sites": [["V", "3a", 0, 0, 0], ["V", "6c", 0, 0, 0.2149], ["Fe", "9e", 0.5, 0, 0], ["Co", "18h", 0.1637, 0.8363, 0.5555]], "relaxed_in": "r²SCAN", "starting_structure": "a guess, made by putting other elements into another crystal's structure, and relaxing or resizing it with learned potentials"}, "ground_state": {"method": "r²SCAN", "program": "dft", "energy_above_hull_meV_per_atom": 176}, "notes_on_the_results": {"notes": ["By their coarse meshes of k-points, the list's energies can be several meV off.", "The polarisation is averaged over about 0.1 eV, and is negative since it favours the minority spin.", "Spins are opposed in all of the Co–V2 pairs at 2.44 Å and in none of the Co–Co pairs at 2.46 Å.", "This is the lowest state found from 67 collinear starts. The list's distances and energies, per V or Fe or Co atom, are from rougher runs with fewer k-points, on the structure relaxed from parallel spins. Some spins of a parallel start turned over by themselves, so there is no relaxed parallel state to compare with. The list leaves out further states, from +92 up."]}}